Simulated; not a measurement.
{"formula": "PtSnSe", "space_group": "Pca2_1", "property": "band gap", "method": {"name": "HSE06, without phonons or spin–orbit coupling, but for the values that name the coupling", "program": "dft", "known_error": "In our tests on nine compounds of Pd, Pt or Ir without moments, none an oxide, fluoride or chloride, HSE06 missed the measured gap by 0.3 eV on average, either way."}, "notes": ["HSE06's band edges were sought on its k-mesh, at points where the ground state's bands lie at or near their edges, and where its own levels pointed to a narrower gap. So a place that symmetry doesn't fix is usually taken from those bands, and is only rough.", "The change that spin–orbit coupling makes to the gap is from HSE06 made self-consistent with it.", "Coordinates of k are in the reciprocal axes of the conventional cell."], "structure": {"cell": {"a": 6.319, "b": 6.335, "c": 6.297}, "sites": [["Pt", "4a", 0.0009, 0.2457, 0], ["Sn", "4a", 0.1207, 0.6276, 0.1201], ["Se", "4a", 0.1223, 0.1286, 0.3783]], "relaxed_in": "r²SCAN", "starting_structure": "a calculated one from the Materials Cloud three-dimensional crystals database, as copied in the data set Massive Atomic Diversity"}, "values": {"band_gap_eV": 0.65, "gap_type": "indirect", "valence_top_at": "near k = (0.33, 0.33, 0)", "conduction_bottom_at": "near k = (0.4, 0.5, 0.38)", "least_direct_gap_eV": 0.9, "least_direct_gap_at": "near k = (0, 0.17, 0)", "band_gap_with_spin_orbit_eV": 0.67, "least_direct_gap_with_spin_orbit_eV": 0.91}, "ground_state": {"method": "r²SCAN", "program": "dft", "energy_above_hull_meV_per_atom": 0, "band_gap_eV": 0.44, "band_gap_with_spin_orbit_eV": 0.45, "magnetic_order": "none"}, "run_times": {"this_property": ["HSE06 single point with band energies, 3 runs (12 atoms): from 24 s (3×3×3 k-mesh, bands at 2 k-points) to 66 s (54 k-points, bands at 6 k-points) on 16 vCPUs (AMD EPYC), summing to 2.2 min.", "HSE06 single point (12 atoms, 54 k-points): 62 s on 16 vCPUs (AMD EPYC).", "HSE06+SOC single point with band energies (12 atoms, 3×3×3 k-mesh, bands at 2 k-points): 2.0 min on 32 vCPUs (AMD EPYC).", "Together these used 1.9 vCPU-hours."]}}